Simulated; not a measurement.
{"material": "amorphous SiO₂/largely crystalline HfO₂ with an oxide layer of 75% B and 25% Ga", "family": "dipole layers between amorphous silica and largely crystalline hafnia", "design": {"dopant": "B", "codopant": "Ga", "share": 25}, "added_cations_1e14_per_cm2": {"B": 5.44, "Ga": 1.81}, "method": "Learned potentials made this structure. NEP89 quenched the two films, and PET-MAD relaxed them, and then, with every mass set to 25 u, melted the middle of the stack at 5000 K, held it at 3200 K for 4.5 ps, cooled it to 1400 K in 9 ps and then to 100 K, and relaxed it. r²SCAN at 500 eV (PAW, Γ point, dipole correction) then relaxed it for up to 12 steps, towards 0.12 eV/Å. Atoms tagged 0 stayed where the potentials put them, and those tagged 2 moved as one body. The undoped stacks' and crystalline oxides' values were calculated beforehand in the DFT code, with the same PAW files. A threshold shift is the vacuum step of a blank, which is the same stack with a layer of HfO₂, less this stack's.", "check_against_measurements": "This method missed its check: for six elements, differences between mean shifts were 0.32 V off, where 0.25 was allowed and predicting no change gives 0.44. That supports a large change's direction, and not its size. The other quantities are unchecked. No measured shift was compared for B. No measured shift was compared for Ga.", "limits": "There is no silicon channel, gate metal or fixed charge, and the layer was put at the interface by hand. The potentials have no explicit long-range electrostatics. PET-MAD's energies favour large dipoles more than r²SCAN's do, so it probably exaggerates differences between layers. The slab's free faces can set its gap. The melt's height is fixed by an assumed volume for each oxide, which the added thickness mostly repeats.", "note": "This is one small glass. Its step scatters from glass to glass by 0.6 to 1.2 V, depending on the layer, so only the mean of many is a prediction. A state's shares are as the DFT code divides it among the atoms, and another division would give other shares.", "zero_of_the_shifts": "The blank only adds HfO₂ to HfO₂, which should shift nothing, yet its vacuum step lies 0.26 ± 0.05 V from that of the stack with no layer, for an unknown cause. So the zero of these shifts is unsure by about that much, and those from the blank were mostly more negative than the measured ones.", "threshold_shift_of_all_cells_V": {"mean": 0.026, "standard_error": 0.08, "cells": 128, "mean_from_the_stack_with_no_layer": 0.29}, "r2SCAN": {"vacuum_step_hafnia_less_silica_eV": -2.36, "slab_gap_eV": 3.657, "highest_filled_state_shares": {"O": 0.94, "Si": 0.01, "Hf": 0.0, "Ga": 0.02, "B": 0.02}, "lowest_empty_state_shares": {"O": 0.39, "Si": 0.0, "Hf": 0.61, "Ga": 0.0, "B": 0.0}, "threshold_shift_V": 0.502, "largest_force_left_eV_per_angstrom": 0.104, "dopants": {"B": {"effective_coordination_number": 2.94, "oxygen_bond_angstrom": 1.373, "share_of_its_oxygens_on_Si": 0.22, "share_of_its_oxygens_on_Hf": 0.56}, "Ga": {"effective_coordination_number": 3.92, "oxygen_bond_angstrom": 1.866, "share_of_its_oxygens_on_Si": 0.0, "share_of_its_oxygens_on_Hf": 0.5}}, "Si_O_Si_bridges": 46, "oxygens_on_one_Si": 4, "O_O_bonds": 0}, "structure_from_the_learned_potentials": {"cell_angstrom": [10.5, 10.5, 29.0], "elements": "O O Si O Si O O O O O Si Si O O O O O O O Si O O Si O O O O O Si O O O O Si O Si O Si O O Si O O O Si O O O Si O Si Si Si Si Si O O O O O O O O O Si Si Si Si O Si O Si Hf O O O Hf Hf O O O O O O Hf Hf O O O O O O O O O O O O O O O Hf Hf O O Hf Hf O O Hf Hf O O O Hf O O Hf Hf Hf O Hf O O O O O Hf O O Hf Hf O Hf O O O O Hf Hf O O Hf Hf Ga O O B B O O Ga O O B O O B O O O B B O", "tags": "00010011011110000011101100110101000001010110010010111111110011111000000011221221212122212111122122222211211112222122112211212112221121111212111211111111111111111111", "positions_angstrom": [[3.497, 2.172, 6.384], [4.709, 10.22, 8.711], [0.591, 2.062, 8.746], [7.329, 2.501, 9.235], [2.102, 1.363, 6.394], [1.678, 7.81, 5.286], [0.76, 2.045, 10.334], [3.671, 3.404, 11.351], [9.574, 1.588, 8.402], [8.596, 0.626, 10.687], [7.176, 3.999, 9.744], [9.786, 5.023, 11.202], [6.154, 4.185, 10.971], [1.025, 2.388, 5.728], [9.637, 4.157, 6.477], [4.038, 8.484, 5.938], [7.383, 0.137, 8.353], [5.687, 0.768, 6.544], [4.677, 8.343, 10.798], [4.681, 4.652, 11.456], [10.493, 6.07, 10.212], [10.448, 8.305, 9.019], [4.627, 1.001, 9.675], [8.691, 4.274, 10.263], [1.365, 6.654, 7.666], [8.922, 6.267, 8.097], [8.434, 7.591, 10.498], [2.32, 7.763, 9.933], [2.509, 8.99, 6.044], [8.606, 8.034, 13.327], [2.26, 10.498, 5.519], [3.29, 1.018, 10.585], [4.19, 7.248, 8.314], [8.236, 1.189, 9.221], [9.948, 6.637, 5.751], [6.011, 10.142, 7.685], [7.526, 5.428, 6.057], [3.859, 7.278, 9.896], [5.747, 3.474, 6.458], [5.816, 9.595, 12.774], [4.978, 2.168, 6.998], [8.909, 5.752, 12.347], [0.506, 4.187, 11.829], [4.911, 2.234, 8.641], [9.001, 5.64, 6.605], [6.556, 7.099, 12.086], [5.216, 6.1, 6.419], [1.629, 1.094, 7.942], [0.597, 2.585, 11.845], [0.963, 3.523, 8.105], [5.328, 8.145, 12.265], [9.507, 7.062, 9.394], [5.826, 0.663, 12.384], [3.33, 1.949, 11.932], [8.161, 7.156, 12.064], [4.092, 5.81, 10.504], [4.736, 5.015, 13.015], [1.882, 2.004, 12.661], [6.573, 4.87, 8.511], [2.074, 9.091, 7.596], [7.233, 1.27, 12.9], [5.815, 0.896, 10.778], [9.699, 2.166, 12.5], [4.48, 1.393, 12.948], [8.702, 0.934, 12.273], [6.244, 4.941, 6.904], [4.938, 7.596, 6.946], [1.471, 7.997, 8.592], [6.199, 8.6, 7.218], [1.042, 6.544, 6.067], [1.518, 5.007, 5.784], [0.704, 3.779, 6.503], [10.022, 8.903, 19.655], [4.892, 2.499, 19.664], [6.318, 6.512, 21.899], [9.818, 3.989, 21.709], [6.09, 4.177, 19.517], [8.068, 5.397, 22.191], [8.063, 9.276, 23.645], [8.077, 0.202, 20.105], [6.318, 3.988, 21.707], [8.08, 5.0, 19.848], [2.817, 6.511, 21.9], [9.383, 10.186, 12.999], [4.567, 5.398, 22.191], [1.066, 0.149, 22.177], [8.071, 6.837, 23.711], [7.06, 2.661, 18.509], [9.817, 1.268, 21.891], [3.959, 7.454, 16.73], [8.458, 7.964, 18.963], [0.979, 2.616, 19.92], [6.086, 5.477, 17.979], [4.565, 9.277, 23.649], [4.567, 6.836, 23.714], [10.124, 5.574, 18.204], [6.314, 9.24, 21.695], [4.566, 4.023, 23.66], [9.818, 6.514, 21.889], [4.565, 1.581, 23.706], [9.818, 9.243, 21.693], [6.318, 7.986, 23.281], [2.521, 6.3, 18.96], [4.634, 10.433, 19.991], [2.817, 9.238, 21.695], [8.08, 6.208, 17.899], [10.063, 4.097, 19.585], [1.056, 10.409, 20.015], [8.299, 4.764, 16.559], [1.066, 5.397, 22.19], [9.818, 7.985, 23.276], [1.068, 4.023, 23.662], [1.067, 1.58, 23.708], [6.872, 10.496, 17.554], [2.817, 7.986, 23.282], [2.816, 1.264, 21.889], [1.517, 6.25, 16.943], [2.933, 0.751, 16.392], [9.817, 2.73, 23.289], [6.317, 2.73, 23.287], [1.218, 5.228, 20.145], [0.537, 1.243, 18.438], [8.066, 4.023, 23.663], [4.106, 4.625, 15.923], [2.815, 3.987, 21.706], [9.666, 2.701, 18.161], [4.257, 5.021, 20.029], [4.565, 0.148, 22.175], [1.062, 6.836, 23.711], [6.317, 1.264, 21.893], [8.227, 9.137, 16.991], [2.997, 3.148, 19.738], [8.067, 1.581, 23.709], [2.975, 9.38, 19.569], [3.815, 7.652, 19.481], [2.649, 4.28, 18.16], [1.196, 7.855, 19.357], [1.066, 9.276, 23.648], [7.916, 2.938, 16.601], [8.067, 0.151, 22.176], [2.811, 9.401, 17.523], [3.775, 9.624, 15.494], [6.416, 0.822, 19.274], [2.817, 2.73, 23.285], [2.298, 4.543, 16.354], [9.751, 7.311, 16.753], [3.899, 2.293, 15.822], [8.844, 9.261, 13.849], [5.03, 6.159, 13.719], [8.58, 9.568, 15.134], [9.883, 10.081, 18.007], [5.463, 6.449, 16.42], [4.389, 7.349, 13.306], [2.631, 1.388, 18.336], [0.15, 6.427, 17.211], [5.906, 6.139, 14.721], [9.458, 2.293, 15.48], [4.756, 3.38, 15.823], [0.985, 1.338, 16.292], [7.0, 7.571, 16.81], [0.968, 3.632, 15.55], [3.574, 8.728, 16.504], [0.27, 2.476, 15.719], [6.086, 3.17, 15.823]]}, "structure_after_r2SCAN": {"cell_angstrom": [10.5, 10.5, 29.0], "elements": "O O Si O Si O O O O O Si Si O O O O O O O Si O O Si O O O O O Si O O O O Si O Si O Si O O Si O O O Si O O O Si O Si Si Si Si Si O O O O O O O O O Si Si Si Si O Si O Si Hf O O O Hf Hf O O O O O O Hf Hf O O O O O O O O O O O O O O O Hf Hf O O Hf Hf O O Hf Hf O O O Hf O O Hf Hf Hf O Hf O O O O O Hf O O Hf Hf O Hf O O O O Hf Hf O O Hf Hf Ga O O B B O O Ga O O B O O B O O O B B O", "tags": "00010011011110000011101100110101000001010110010010111111110011111000000011221221212122212111122122222211211112222122112211212112221121111212111211111111111111111111", "positions_angstrom": [[3.497, 2.172, 6.384], [4.709, 10.22, 8.711], [0.591, 2.062, 8.746], [7.331, 2.501, 9.268], [2.102, 1.363, 6.394], [1.678, 7.81, 5.286], [0.74, 2.064, 10.337], [3.627, 3.436, 11.361], [9.574, 1.588, 8.402], [8.585, 0.621, 10.708], [7.158, 4.004, 9.758], [9.771, 5.039, 11.22], [6.12, 4.185, 10.975], [1.025, 2.388, 5.728], [9.637, 4.157, 6.477], [4.038, 8.484, 5.938], [7.383, 0.137, 8.353], [5.687, 0.768, 6.544], [4.686, 8.356, 10.795], [4.655, 4.669, 11.462], [10.483, 6.066, 10.213], [10.448, 8.305, 9.019], [4.61, 1.002, 9.668], [8.659, 4.295, 10.303], [1.365, 6.654, 7.666], [8.922, 6.267, 8.097], [8.422, 7.584, 10.504], [2.319, 7.772, 9.934], [2.509, 8.99, 6.044], [8.583, 8.067, 13.334], [2.26, 10.498, 5.519], [3.268, 1.044, 10.569], [4.19, 7.248, 8.314], [8.236, 1.189, 9.221], [9.948, 6.637, 5.751], [6.011, 10.142, 7.685], [7.526, 5.428, 6.057], [3.86, 7.296, 9.893], [5.747, 3.474, 6.458], [5.791, 9.615, 12.792], [4.978, 2.168, 6.998], [8.92, 5.788, 12.37], [0.483, 4.197, 11.856], [4.911, 2.234, 8.641], [9.001, 5.64, 6.605], [6.544, 7.112, 12.132], [5.216, 6.1, 6.419], [1.629, 1.094, 7.942], [0.569, 2.595, 11.848], [0.963, 3.523, 8.105], [5.313, 8.159, 12.272], [9.503, 7.064, 9.394], [5.787, 0.679, 12.378], [3.296, 1.971, 11.917], [8.147, 7.175, 12.078], [4.088, 5.832, 10.511], [4.705, 5.042, 13.022], [1.855, 2.012, 12.656], [6.573, 4.87, 8.511], [2.074, 9.091, 7.596], [7.175, 1.332, 12.882], [5.786, 0.88, 10.774], [9.68, 2.17, 12.516], [4.442, 1.414, 12.936], [8.652, 0.961, 12.297], [6.244, 4.941, 6.904], [4.938, 7.596, 6.946], [1.471, 7.997, 8.592], [6.199, 8.6, 7.218], [1.042, 6.544, 6.067], [1.518, 5.007, 5.784], [0.704, 3.779, 6.503], [9.728, 8.832, 19.807], [4.6, 2.414, 19.821], [6.028, 6.404, 22.062], [9.528, 3.881, 21.872], [5.795, 4.089, 19.671], [7.778, 5.289, 22.354], [7.773, 9.168, 23.808], [7.799, 0.11, 20.266], [6.028, 3.88, 21.87], [7.782, 4.909, 20.021], [2.527, 6.404, 22.064], [9.255, 10.266, 13.169], [4.277, 5.29, 22.354], [0.776, 0.041, 22.34], [7.781, 6.729, 23.874], [6.78, 2.571, 18.685], [9.527, 1.161, 22.054], [3.668, 7.37, 16.879], [8.185, 7.884, 19.122], [0.691, 2.545, 20.055], [5.779, 5.403, 18.144], [4.275, 9.169, 23.812], [4.277, 6.728, 23.877], [9.832, 5.505, 18.374], [6.024, 9.132, 21.859], [4.276, 3.915, 23.823], [9.528, 6.406, 22.052], [4.275, 1.473, 23.869], [9.528, 9.135, 21.857], [6.028, 7.879, 23.445], [2.232, 6.217, 19.12], [4.354, 10.336, 20.15], [2.527, 9.13, 21.858], [7.767, 6.141, 18.079], [9.766, 4.016, 19.738], [0.761, 10.336, 20.178], [8.02, 4.676, 16.775], [0.776, 5.289, 22.353], [9.528, 7.877, 23.439], [0.778, 3.915, 23.825], [0.777, 1.473, 23.871], [6.625, 10.416, 17.702], [2.527, 7.878, 23.445], [2.526, 1.156, 22.053], [1.216, 6.169, 17.102], [2.657, 0.676, 16.557], [9.527, 2.622, 23.452], [6.027, 2.622, 23.45], [0.945, 5.123, 20.302], [0.248, 1.162, 18.587], [7.776, 3.915, 23.827], [3.848, 4.559, 16.048], [2.525, 3.88, 21.869], [9.364, 2.614, 18.328], [3.956, 4.928, 20.19], [4.275, 0.04, 22.338], [0.772, 6.728, 23.874], [6.027, 1.156, 22.056], [7.98, 9.051, 17.082], [2.706, 3.068, 19.885], [7.777, 1.473, 23.873], [2.688, 9.292, 19.728], [3.522, 7.568, 19.643], [2.388, 4.203, 18.292], [0.904, 7.772, 19.521], [0.776, 9.168, 23.811], [7.65, 2.85, 16.774], [7.777, 0.043, 22.339], [2.548, 9.328, 17.691], [3.476, 9.545, 15.649], [6.141, 0.724, 19.42], [2.527, 2.622, 23.448], [2.036, 4.487, 16.49], [9.458, 7.24, 16.915], [3.629, 2.223, 16.009], [8.714, 9.274, 13.935], [4.913, 6.179, 13.761], [8.361, 9.482, 15.232], [9.604, 9.999, 18.15], [5.182, 6.374, 16.552], [4.342, 7.382, 13.294], [2.35, 1.294, 18.505], [-0.147, 6.348, 17.372], [5.667, 6.14, 14.86], [9.19, 2.235, 15.647], [4.489, 3.312, 15.983], [0.715, 1.272, 16.45], [6.716, 7.501, 16.972], [0.711, 3.561, 15.703], [3.289, 8.648, 16.66], [0.004, 2.414, 15.872], [5.816, 3.098, 16.002]]}, "run_times": ["melt and quench of 2 cells with the learned potential PET-MAD, 64 runs (164 atoms): 2,203 to 5,410 s each on 4 vCPUs (AMD EPYC, Intel Xeon).", "r²SCAN relaxation, 128 runs (164 atoms): 99 to 746 s each on 16 vCPUs (AMD EPYC, Intel Xeon).", "HSE06 single point, 4 runs (164 atoms): 382 to 985 s each on 16 vCPUs (AMD EPYC, Intel Xeon)."]}